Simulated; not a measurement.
{"formula": "Sc4MgZn", "space_group": "P4/mmm", "property": "relaxed structure and formation energy", "method": {"name": "r²SCAN", "program": "dft", "known_error": "On alloys and other crystals with few anions or none in our tests, it missed measured formation enthalpies by 0.05 eV per atom and volumes by 1.5% on average. Its competing phases and elements may have used any of our builds. Put on one zero, their energies agreed within 0.13 meV per atom in nine of ten, but about one magnetic run in fifty ended in another state."}, "notes": ["A learned potential took the relaxation's first steps, and DFT finished it. No distortion of lower symmetry was looked for, except any that an order of spins or orbitals brings, so the crystal may be unstable against one.", "The hull is built from a list of measured and predicted phases of these elements, in the same method. Most of those were relaxed by a learned potential and then loosely by DFT, which in a few left the potential's cell as it was.", "In our tests the cohesive energies of 22 transition metals missed by 0.4 eV per atom on average, and a compound carries its elements' errors in proportion.", "The states at the Fermi level are averaged over about 0.1 eV.", "A label such as Sc1 counts that element's sites, in the structure's order.", "The formation energy is relative to hcp Sc (ferromagnetic in r²SCAN, unlike the real metal; the moments lower that metal by about 40 meV per Sc atom), hcp Mg and hcp Zn.", "Our list of phases has no other structure of this formula, so none was compared.", "r²SCAN can give a metal moments that are too large, or that the real one lacks, and can choose the wrong order."], "caution": "Some of these results are doubtful; see the notes after them.", "values": {"formation_energy_eV_per_atom": -0.136, "energy_above_hull_meV_per_atom": 26, "cohesive_energy_eV_per_atom": 3.35, "band_gap_eV": 0.0, "states_at_fermi_level_per_eV_per_atom": 0.7, "unenhanced_sommerfeld_coefficient_mJ_per_K2_per_mol_of_atoms": 1.64, "density_g_per_cm3": 3.32, "volume_Å3_per_atom": 22.45, "magnetic_order": "antiferromagnetic", "kind_of_order_is_decided_in_this_method": false, "net_moment_μB_per_formula_unit": 0.0, "dimensions_of_bonding": 3, "is_polar": false, "nearest_neighbours_Å": {"Sc–Zn": 2.9, "Sc–Mg": 3.22}, "neighbours": {"Sc1": "4 Zn at 2.90 Å and 9 Sc (4 at 3.24, 4 at 3.31 and 1 at 3.41 Å)", "Sc2": "4 Mg at 3.22 Å and 8 Sc (4 at 3.24 and 4 at 3.31 Å) [cuboctahedron]", "Mg": "8 Sc at 3.22 Å and 4 Mg at 3.31 Å [cuboctahedron]", "Zn": "8 Sc at 2.90 Å and 4 Zn at 3.31 Å"}, "lowest_mixture_of_other_formulas": [{"formula": "Sc2Zn", "space_group": "Pnma", "share_of_atoms": 0.5, "formation_energy_eV_per_atom": -0.295, "structure_is_from": "OQMD"}, {"formula": "Sc4Mg3", "space_group": "I4/mmm", "share_of_atoms": 0.389, "formation_energy_eV_per_atom": -0.036, "structure_is_from": "Alexandria"}, {"formula": "Sc", "share_of_atoms": 0.111}], "energy_above_that_mixture_meV_per_atom": 26}, "structure": {"cell": {"a": 3.308, "c": 12.307}, "sites": [["Sc", "2g", 0, 0, 0.3614], ["Sc", "2h", 0.5, 0.5, 0.1794], ["Mg", "1a", 0, 0, 0], ["Zn", "1d", 0.5, 0.5, 0.5]], "relaxed_in": "r²SCAN", "before_relaxation": {"source": "a calculated one from the Alexandria database", "space_group": "P4/mmm", "cell": {"a": 3.274, "c": 12.559}, "sites": [["Sc", "2g", 0, 0, 0.3584], ["Sc", "2h", 0.5, 0.5, 0.1774], ["Mg", "1a", 0, 0, 0], ["Zn", "1d", 0.5, 0.5, 0.5]]}}, "notes_on_the_results": {"notes": ["The magnetic order is undecided, since the lowest states are too close to rank with confidence."]}, "run_times": {"relaxation_and_ground_state": ["The learned potential PET-MAD, first guess at the structure, which DFT may not use (6 atoms): 13 s on 4 vCPUs (AMD EPYC).", "r²SCAN single point, 17 runs: from 7 s (6 atoms, 64 k-points, spin-polarised) to 24 s (12 atoms, 196 k-points, spin-polarised, light settings) on 4 vCPUs (AMD EPYC), summing to 4.6 min.", "r²SCAN single point, 7 runs (12 atoms, spin-polarised): from 10 s (196 k-points, light settings) to 24 s (216 k-points, light settings) on 16 vCPUs (AMD EPYC), summing to 1.7 min.", "r²SCAN relaxation, 2 runs (spin-polarised): 12 s (6 atoms, 256 k-points, 5 steps) and 15 s (12 atoms, 128 k-points, 4 steps) on 16 vCPUs (AMD EPYC).", "r²SCAN single point with band energies (12 atoms, 338 k-points, bands at 100 k-points, spin-polarised): 24 s on 16 vCPUs (AMD EPYC).", "Together these used 60 vCPU-minutes."]}}